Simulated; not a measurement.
{"formula": "LaVO3", "space_group": "P2_1/c", "property": "barrier to an ion's migration", "of": {"ion": "O", "charge": -2, "mechanism": "vacancy", "path": "the easiest"}, "method": {"name": "r²SCAN+U (U = 1 eV on V) in a supercell, on paths from nudged elastic bands in the learned potential PET-OMat", "program": "The DFT code, with UPET 0.3.1 and ASE 3.30 for the paths", "known_error": "For doubly charged ions in magnets we have compared only two barriers with measurements, and r²SCAN+U was within the measured range for Co in CoO, and 0.4 eV above it for Ni in NiO, where half of that came from a saddle that ended in a higher electronic state."}, "notes": ["The barrier is the least energy, above the lowest form of one isolated vacancy, at which the hops that were found join into an endless path. The energy to make the vacancy, its binding to other defects, and zero-point motion are left out.", "The supercell has 80 atoms and repeats every 11.0 Å, with the crystal's lattice held. The vacancy is made by removing O²⁻, against a uniform background charge, so no polaron goes with it.", "The potential's own figures come from structures that the learned potential PET-OMat relaxed and DFT didn't. The potential was trained on PBE, and has no notion of charge.", "The limiting hop is that of DFT's path, and needn't be the one that sets the potential's own barrier.", "An element's sites are numbered in the order in which the structure lists them.", "The search follows a limited number of forms and hops, and can miss a lower path.", "Fixed settings of the search for hops, unless a run says otherwise: BFGS relaxes the defect's forms to 0.015 eV/Å or for 150 steps, whichever comes first. Each hop is first relaxed halfway along, in up to 5 of the roomiest ways past the atoms in between. Only hops that may bear on a barrier, and a few more, get a band, by one of those ways. Another way gets one only if its middle lies below that band's top, so a lower way can be missed. A band starts with 5 to 9 images between its ends, and has springs of 1 eV/Å² and the improved tangent. FIRE moves it to 0.3 eV/Å or for 25 steps, and then, with its top image climbing and looser limits for the others, to 0.04 eV/Å or for 80 steps. A band that passes a resting place is split there. A top image that hasn't settled is then moved on its own, by BFGS. A hop is given up if its ends relax to other places, if over 0.12 eV/Å is left on its top image, or if an atom jumps over 2.2 Å between images. In a larger cell BFGS relaxes each form and saddle to 0.01 eV/Å or for 110 steps, with a saddle kept from moving along its unstable mode, or along its band if none is found. It counts as lost there if its fastest atom's distance to one of its 4 nearest neighbours changes by over 0.3 Å. Any band still running 120 minutes into the search is stopped, and so is any relaxation at 180 minutes.", "Fixed settings of the denser bands in PET-OMat: up to 12 hops that still have no saddle, and may decide the easiest path or the barrier that was asked for, get such bands from two starts, and keep the lower. Those have 7 to 35 images between their ends, whatever number the run has set, and springs of 5 eV/Å². FIRE moves them whole for up to 250 steps, and only then do their top images climb, by BFGS. They are given up 220 minutes into the search, and in this potential the search's other two limits on time are 180 minutes longer than usual.", "Fixed settings of DFT's correction of a hop: it takes up to 10 quasi-Newton steps, which start from the potential's force constants and move no atom over 0.2 Å. They end once the next is predicted to change the energy by under 0.02 eV, or 0.06 after the last that is allowed, and that change is added. A saddle whose first forces reach 0.15 eV/Å (rms) is also tested by a step off it, if any step is left.", "The remaining notes are on the crystal's structure and ground state.", "In our tests on oxides, the gap in r²SCAN with a U missed measured ones by 0.5 eV on average, and was about as often too wide as too narrow.", "r²SCAN+U can choose the wrong magnetic order, or give one to a crystal that really has none.", "With a U, an order of the d orbitals can distort a crystal far more than it really does."], "caution": "Some of these results are doubtful; see the notes after them.", "values": {"barrier_eV": 0.52, "path_crosses_the_crystal": "along b", "hops_calculated_in_DFT": [{"between": "O2 and O1", "length_Å": 2.77, "saddle_above_the_lowest_form_eV": 0.51}, {"between": "O2 and O1", "length_Å": 2.78, "saddle_above_the_lowest_form_eV": 0.52}, {"between": "O2 and O1", "length_Å": 2.85, "saddle_above_the_lowest_form_eV": 0.56}, {"between": "O2 and O1", "length_Å": 2.91, "saddle_above_the_lowest_form_eV": 0.57}, {"between": "O2 and O3", "length_Å": 2.85, "saddle_above_the_lowest_form_eV": 0.61}, {"between": "O1 and O3", "length_Å": 2.87, "direction": "along ⟨122⟩", "saddle_above_the_lowest_form_eV": 0.67}, {"between": "O1 and O3", "length_Å": 2.86, "saddle_above_the_lowest_form_eV": 0.78}, {"between": "O1 and O3", "length_Å": 2.81, "saddle_above_the_lowest_form_eV": 0.8}, {"between": "O2 and O3", "length_Å": 2.83, "saddle_above_the_lowest_form_eV": 0.8}, {"between": "O2 and O3", "length_Å": 2.83, "saddle_above_the_lowest_form_eV": 0.89}, {"between": "O2 and O3", "length_Å": 2.89, "saddle_above_the_lowest_form_eV": 0.89}, {"between": "O1 and O3", "length_Å": 2.85, "saddle_above_the_lowest_form_eV": 0.94}], "energy_above_the_lowest_form_eV": {"O2": 0.0, "O1": 0.04, "O3": 0.19}, "neighbours_of_the_moving_ion": {"at_the_limiting_saddle": "1 V at 1.88 Å and 2 La at 2.30 to 2.44 Å", "nearest_other_atom_there": "O at 2.68 Å", "nearest_V_there_had_they_not_moved": "1.78 Å", "nearest_V_when_it_is_on_its_lattice_site": "2 at 2.00 Å"}, "by_the_learned_potential_alone": {"barrier_without_size_correction_eV": 0.92, "energies_along_the_limiting_hop_without_size_correction_eV": [0.0, 0.27, 0.75, 0.91, 0.57, 0.17, 0.0], "limiting_hop_bows_by_Å": 0.4}}, "structure": {"cell": {"a": 5.558, "b": 5.501, "c": 9.679, "beta": 124.84}, "sites": [["La", "4e", 0.2464, 0.0289, 0.7505], ["V", "2a", 0, 0, 0], ["V", "2d", 0.5, 0, 0.5], ["O", "4e", 0.1757, 0.2186, 0.4593], ["O", "4e", 0.2363, 0.7179, 0.4581], ["O", "4e", 0.3293, 0.0133, 0.2534]], "relaxed_in": "r²SCAN+U (U = 1 eV on V)", "starting_structure": "a measured one from the Crystallography Open Database"}, "ground_state": {"method": "r²SCAN+U", "program": "dft", "energy_above_hull_meV_per_atom": 0, "magnetic_order": "antiferromagnetic"}, "notes_on_the_results": {"notes": ["Those differ slightly, which adds to the error of any difference between the runs, and can by itself fail a check.", "As the potential relaxes it in this supercell, without DFT, the vacancy is lowest at O1. It is as low at O2 and 0.10 eV higher at O3.", "The barrier isn't corrected for the strain between the defect and its periodic copies, which is often worth 0.1 eV. The potential's correction, from a cell of 320 atoms (15.6 Å), wasn't applied, since the potential misses r²SCAN+U's energy for a form or saddle here by over 0.2 eV. With the larger cell's energies, the potential's own barrier would go from 0.92 to 0.83 eV. No elastic band was run there, and its forms and saddles were only relaxed again, so one of them may have turned into another. By a sum over point charges, the charge's interaction with its copies makes the barrier too high by about 0.5 eV divided by the static permittivity, which wasn't calculated.", "The supercell's net moment is 0.0 μB with the vacancy at rest, and 0.0 at the saddle. Each was started from one pattern of spins, and other states of the spins or orbitals, which weren't searched, could shift the barrier.", "On the potential's vacancy and saddle, r²SCAN+U found forces of 0.24 eV/Å (rms). Relaxing them in r²SCAN+U moved atoms by up to 0.15 Å. That took 6 steps for the vacancy and 5 steps for the saddle.", "Of 24 candidate hops, the potential has a finished band for 12. Those with no finished band include one from O1 to O1, of 3.46 Å, whose roughly relaxed middle lies at 1.72 eV.", "By the potential alone, on structures that it relaxed and with its size corrections, joining hops into one network in the (1 0 −2) plane takes 0.17 eV more than its own easiest path.", "Joining hops into one network in all three directions takes 0.67 eV, by a calculation that rests partly on structures which only the potential relaxed.", "To the potential this lattice is squeezed, with a mean pressure of 6.6 GPa, which can shift its own values. PET-OMat learned the oxides and fluorides of V with a Hubbard U. PET-OMat takes no spins as input, and learned mostly from parallel ones.", "In the supercell the potential has 0.92 eV for the saddle that limits its own easiest path, and on the same structures, with no atom moved, a second potential, MACE-MPA-0, has 0.82 eV.", "The remaining notes are on the crystal's structure and ground state.", "The crystal's structure is within 0.1 Å of space group Pnma.", "The crystal's relaxation began in space group Pnma with 20 atoms in the primitive cell, and didn't keep that symmetry.", "The lowest calculated mixture of competing phases rests on the fitted energy of V, with which that metal's compounds are usually off by 0.1 eV for each of its atoms, and seldom by over 0.3. Alloys and other metal-rich compounds of V are left out in r²SCAN+U, and one of them might lower the mixture."]}, "run_times": {"this_property": ["The learned potential PET-OMat, relaxations and nudged elastic bands for a vacancy's hops, then single points of the smaller cell in MACE-MPA-0 (79 atoms, at least 12 paths, minima and saddles relaxed again with 319 atoms): 33 min on 16 vCPUs (AMD EPYC).", "The learned potential PET-OMat, finite-difference Hessian to precondition DFT's steps, 15 runs (79 atoms): 44 to 75 s each on 4 vCPUs, summing to 15 min.", "r²SCAN+U single point, 66 runs (79 atoms, 1 k-point, spin-polarised, charged cell): 77 s to 5.2 min each on 4 vCPUs (AMD EPYC), summing to 2.2 h.", "r²SCAN+U single point, 3 runs (79 atoms, 1 k-point, spin-polarised, charged cell): 5.5 to 6.9 min each on 4 vCPUs (AMD EPYC), summing to 19 min.", "Together these used 20 vCPU-hours."]}}